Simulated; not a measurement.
{"material": "amorphous SiO₂/largely crystalline HfO₂ with an oxide layer of 75% La and 25% Al", "family": "dipole layers between amorphous silica and largely crystalline hafnia", "design": {"dopant": "La", "codopant": "Al", "share": 25}, "added_cations_1e14_per_cm2": {"Al": 1.81, "La": 5.44}, "method": "Learned potentials made this structure. NEP89 quenched the two films, and PET-MAD relaxed them, and then, with every mass set to 25 u, melted the middle of the stack at 5000 K, held it at 3200 K for 4.5 ps, cooled it to 1400 K in 9 ps and then to 100 K, and relaxed it. r²SCAN at 500 eV (PAW, Γ point, dipole correction) then relaxed it for up to 12 steps, towards 0.12 eV/Å. Atoms tagged 0 stayed where the potentials put them, and those tagged 2 moved as one body. The undoped stacks' and crystalline oxides' values were calculated beforehand in the DFT code, with the same PAW files. A threshold shift is the vacuum step of a blank, which is the same stack with a layer of HfO₂, less this stack's.", "check_against_measurements": "This method missed its check: for six elements, differences between mean shifts were 0.32 V off, where 0.25 was allowed and predicting no change gives 0.44. That supports a large change's direction, and not its size. The other quantities are unchecked. Measured with Al alone, in other stacks: +40 mV for each 10¹⁴/cm² (Suarez-Segovia et al., IEEE Electron Device Letters), and +0.12 V for 0.56 nm of its oxide (Zheng et al., IEEE Transactions on Electron Devices, 2022).", "limits": "There is no silicon channel, gate metal or fixed charge, and the layer was put at the interface by hand. The potentials have no explicit long-range electrostatics. PET-MAD's energies favour large dipoles more than r²SCAN's do, so it probably exaggerates differences between layers. The slab's free faces can set its gap. The melt's height is fixed by an assumed volume for each oxide, which the added thickness mostly repeats.", "note": "This is one small glass. Its step scatters from glass to glass by 0.6 to 1.2 V, depending on the layer, so only the mean of many is a prediction. A state's shares are as the DFT code divides it among the atoms, and another division would give other shares.", "zero_of_the_shifts": "The blank only adds HfO₂ to HfO₂, which should shift nothing, yet its vacuum step lies 0.26 ± 0.05 V from that of the stack with no layer, for an unknown cause. So the zero of these shifts is unsure by about that much, and those from the blank were mostly more negative than the measured ones.", "threshold_shift_of_all_cells_V": {"mean": -0.486, "standard_error": 0.073, "cells": 128, "mean_from_the_stack_with_no_layer": -0.221}, "r2SCAN": {"vacuum_step_hafnia_less_silica_eV": -1.066, "slab_gap_eV": 4.094, "highest_filled_state_shares": {"O": 0.94, "Si": 0.0, "Hf": 0.05, "Al": 0.0, "La": 0.01}, "lowest_empty_state_shares": {"O": 0.43, "Si": 0.0, "Hf": 0.57, "Al": 0.0, "La": 0.01}, "threshold_shift_V": -0.775, "largest_force_left_eV_per_angstrom": 0.102, "dopants": {"Al": {"effective_coordination_number": 3.97, "oxygen_bond_angstrom": 1.773, "share_of_its_oxygens_on_Si": 0.57, "share_of_its_oxygens_on_Hf": 0.14}, "La": {"effective_coordination_number": 4.7, "oxygen_bond_angstrom": 2.392, "share_of_its_oxygens_on_Si": 0.33, "share_of_its_oxygens_on_Hf": 0.63}}, "Si_O_Si_bridges": 42, "oxygens_on_one_Si": 12, "O_O_bonds": 0}, "structure_from_the_learned_potentials": {"cell_angstrom": [10.5, 10.5, 29.0], "elements": "O Si O Si O O Si Si O Si O Si O O O O Si O O O O Si Si O O O Si O O O O O Si O O O O Si O O O O Si O O Si Si Si O O O Si O O Si O O O O O O Si Si O O O O O Si Si Si Si O Hf O O Hf O O O Hf Hf O O O Hf O Hf O Hf O O Hf O O O O Hf O O O O O Hf Hf O O Hf Hf O O Hf Hf O Hf O O Hf O O O O O O O O Hf O Hf O Hf O O O O O O Hf O O O Hf Hf Hf O Al O La O O La Al O La La O O O O O O La La O", "tags": "00111000011111000101011110011001010101110110101111110011011000000000001111222222211212111121222212111111212122222222212111122221112212121111211111111111111111111111", "positions_angstrom": [[10.264, 2.8, 5.359], [2.263, 7.018, 6.903], [2.579, 4.392, 12.987], [9.694, 9.211, 14.098], [1.07, 8.071, 10.39], [3.798, 2.827, 8.148], [10.419, 5.594, 7.398], [8.931, 3.667, 5.867], [3.517, 6.931, 5.9], [4.555, 8.667, 11.652], [5.428, 1.752, 9.87], [3.934, 2.36, 9.672], [6.879, 5.529, 12.589], [4.898, 10.02, 10.837], [2.628, 7.058, 8.483], [5.298, 7.05, 7.724], [6.586, 6.3, 8.316], [9.095, 7.756, 14.612], [7.691, 7.498, 8.381], [8.947, 6.704, 10.608], [1.378, 5.684, 6.72], [9.62, 2.702, 11.47], [7.992, 0.088, 12.043], [9.148, 2.629, 9.902], [3.782, 8.981, 13.036], [4.754, 1.205, 6.207], [3.985, 2.627, 6.544], [0.744, 0.031, 10.978], [2.428, 1.219, 12.871], [5.816, 10.239, 8.177], [1.142, 0.468, 5.989], [6.727, 0.154, 12.999], [9.658, 3.0, 8.429], [7.406, 0.023, 10.472], [2.437, 2.69, 5.995], [2.071, 5.714, 10.743], [10.167, 6.987, 8.175], [5.93, 6.194, 11.409], [3.718, 3.603, 10.654], [9.02, 9.38, 12.561], [7.506, 3.908, 5.081], [0.757, 2.529, 11.524], [5.951, 0.199, 9.775], [3.308, 9.922, 7.299], [8.889, 1.448, 12.168], [5.055, 7.336, 6.137], [0.46, 9.468, 9.812], [9.058, 7.544, 9.248], [6.276, 5.817, 9.867], [9.463, 4.005, 12.397], [9.416, 9.099, 9.548], [3.15, 4.799, 11.544], [1.452, 8.335, 6.395], [1.031, 9.946, 8.395], [2.334, 7.155, 10.041], [2.793, 1.321, 10.161], [5.306, 8.948, 5.913], [3.626, 7.845, 10.646], [5.939, 7.789, 11.735], [5.923, 6.235, 5.271], [10.247, 4.506, 8.581], [1.723, 9.815, 6.974], [6.281, 4.722, 5.842], [6.855, 5.044, 7.332], [4.933, 3.802, 5.914], [8.547, 2.899, 7.25], [9.44, 5.187, 6.177], [0.447, 2.175, 7.844], [0.943, 2.064, 6.274], [4.836, 10.209, 6.871], [1.743, 1.232, 11.409], [6.24, 4.803, 14.029], [3.074, 8.888, 15.864], [9.223, 9.295, 19.158], [0.644, 6.39, 23.855], [0.639, 8.832, 23.917], [9.393, 2.444, 23.494], [2.39, 6.439, 21.897], [4.139, 6.389, 23.854], [2.391, 1.192, 21.913], [2.39, 7.685, 23.486], [8.192, 4.026, 16.742], [9.047, 0.819, 18.216], [9.39, 9.164, 22.104], [8.618, 6.0, 17.592], [5.893, 2.444, 23.494], [6.106, 0.589, 17.805], [5.822, 0.954, 19.707], [2.523, 7.44, 18.586], [2.434, 5.921, 19.682], [5.887, 6.443, 21.896], [8.397, 8.974, 17.368], [0.643, 5.027, 22.379], [2.391, 3.91, 22.097], [7.642, 8.832, 23.919], [0.641, 3.589, 23.913], [7.732, 10.495, 20.278], [9.39, 7.688, 23.487], [10.219, 3.924, 16.139], [10.292, 7.604, 19.089], [3.407, 0.387, 18.205], [6.23, 4.283, 17.672], [4.652, 2.582, 19.449], [9.176, 6.03, 19.536], [4.141, 10.278, 22.395], [0.288, 10.332, 20.184], [9.394, 6.44, 21.9], [4.558, 9.804, 16.861], [7.642, 10.28, 22.397], [5.892, 3.914, 22.1], [7.642, 1.147, 23.872], [2.391, 2.442, 23.495], [0.641, 10.279, 22.396], [9.395, 3.91, 22.095], [7.644, 5.026, 22.376], [0.644, 1.145, 23.871], [4.139, 8.83, 23.915], [0.678, 3.58, 17.937], [4.142, 1.144, 23.87], [0.569, 9.693, 17.595], [4.365, 5.412, 20.185], [9.2, 3.718, 18.652], [0.827, 9.023, 14.061], [5.892, 9.168, 22.107], [7.644, 3.589, 23.91], [5.892, 1.196, 21.913], [5.89, 7.686, 23.486], [0.658, 2.279, 19.483], [9.136, 1.871, 19.867], [7.494, 5.206, 20.32], [4.141, 5.026, 22.378], [2.39, 9.165, 22.104], [7.217, 2.532, 19.95], [9.392, 1.191, 21.914], [6.305, 9.522, 15.771], [7.639, 6.392, 23.85], [5.436, 8.083, 18.086], [1.479, 0.564, 18.592], [0.536, 5.199, 20.135], [1.526, 2.011, 17.019], [4.14, 3.587, 23.911], [7.836, 0.285, 16.486], [5.786, 7.986, 20.008], [5.955, 4.119, 19.597], [4.472, 5.67, 11.842], [3.262, 5.3, 14.43], [4.778, 9.768, 20.205], [4.081, 2.737, 17.06], [7.515, 5.085, 15.044], [2.796, 3.91, 15.439], [1.06, 7.718, 16.874], [2.531, 8.464, 14.219], [2.369, 4.583, 18.191], [7.135, 7.374, 16.31], [1.147, 2.751, 14.482], [7.685, 2.252, 16.15], [4.995, 5.69, 14.612], [4.275, 0.979, 15.651], [5.751, 3.314, 13.781], [9.235, 10.457, 15.023], [2.278, 6.735, 14.504], [4.86, 1.21, 13.463], [9.308, 6.234, 12.698], [7.735, 7.851, 19.846]]}, "structure_after_r2SCAN": {"cell_angstrom": [10.5, 10.5, 29.0], "elements": "O Si O Si O O Si Si O Si O Si O O O O Si O O O O Si Si O O O Si O O O O O Si O O O O Si O O O O Si O O Si Si Si O O O Si O O Si O O O O O O Si Si O O O O O Si Si Si Si O Hf O O Hf O O O Hf Hf O O O Hf O Hf O Hf O O Hf O O O O Hf O O O O O Hf Hf O O Hf Hf O O Hf Hf O Hf O O Hf O O O O O O O O Hf O Hf O Hf O O O O O O Hf O O O Hf Hf Hf O Al O La O O La Al O La La O O O O O O La La O", "tags": "00111000011111000101011110011001010101110110101111110011011000000000001111222222211212111121222212111111212122222222212111122221112212121111211111111111111111111111", "positions_angstrom": [[10.264, 2.8, 5.359], [2.263, 7.018, 6.903], [2.558, 4.397, 12.897], [9.832, 9.206, 13.891], [1.078, 8.032, 10.396], [3.798, 2.827, 8.148], [10.419, 5.594, 7.398], [8.931, 3.667, 5.867], [3.517, 6.931, 5.9], [4.646, 8.644, 11.564], [5.516, 1.769, 9.847], [4.001, 2.316, 9.643], [6.873, 5.381, 12.437], [5.033, 10.002, 10.791], [2.628, 7.058, 8.483], [5.298, 7.05, 7.724], [6.586, 6.3, 8.316], [9.289, 7.751, 14.466], [7.691, 7.498, 8.381], [8.92, 6.641, 10.576], [1.378, 5.684, 6.72], [9.746, 2.685, 11.384], [8.128, 0.093, 11.939], [9.079, 2.675, 9.886], [3.92, 9.024, 12.943], [4.754, 1.205, 6.207], [3.985, 2.627, 6.544], [0.802, -0.007, 10.947], [2.43, 1.26, 12.738], [5.816, 10.239, 8.177], [1.142, 0.468, 5.989], [6.884, 0.228, 12.906], [9.658, 3.0, 8.429], [7.519, 0.068, 10.377], [2.437, 2.69, 5.995], [2.105, 5.659, 10.627], [10.167, 6.987, 8.175], [5.926, 6.128, 11.335], [3.758, 3.513, 10.67], [9.097, 9.324, 12.392], [7.506, 3.908, 5.081], [0.865, 2.547, 11.15], [6.048, 0.222, 9.735], [3.308, 9.922, 7.299], [9.112, 1.388, 12.082], [5.055, 7.336, 6.137], [0.475, 9.426, 9.805], [9.058, 7.519, 9.252], [6.255, 5.737, 9.81], [9.682, 3.899, 12.441], [9.433, 9.066, 9.548], [3.15, 4.755, 11.464], [1.452, 8.335, 6.395], [1.031, 9.946, 8.395], [2.352, 7.141, 10.032], [2.92, 1.196, 10.072], [5.306, 8.948, 5.913], [3.646, 7.858, 10.606], [5.993, 7.72, 11.659], [5.923, 6.235, 5.271], [10.247, 4.506, 8.581], [1.723, 9.815, 6.974], [6.281, 4.722, 5.842], [6.855, 5.044, 7.332], [4.933, 3.802, 5.914], [8.547, 2.899, 7.25], [9.44, 5.187, 6.177], [0.447, 2.175, 7.844], [0.943, 2.064, 6.274], [4.836, 10.209, 6.871], [1.8, 1.218, 11.262], [6.261, 4.773, 13.917], [3.138, 8.918, 15.667], [9.347, 9.347, 18.832], [0.767, 6.427, 23.492], [0.761, 8.868, 23.554], [9.516, 2.48, 23.131], [2.512, 6.476, 21.533], [4.262, 6.425, 23.49], [2.513, 1.228, 21.549], [2.512, 7.722, 23.122], [8.346, 4.067, 16.473], [9.161, 0.873, 17.895], [9.513, 9.201, 21.74], [8.728, 6.067, 17.277], [6.015, 2.48, 23.131], [6.199, 0.703, 17.45], [5.932, 1.001, 19.365], [2.63, 7.466, 18.224], [2.579, 5.982, 19.342], [6.01, 6.48, 21.533], [8.48, 9.027, 17.068], [0.766, 5.063, 22.015], [2.513, 3.946, 21.734], [7.764, 8.868, 23.556], [0.764, 3.625, 23.55], [7.844, 10.547, 19.929], [9.513, 7.724, 23.124], [10.371, 4.078, 15.917], [10.395, 7.644, 18.774], [3.514, 0.452, 17.918], [6.361, 4.298, 17.34], [4.765, 2.638, 19.151], [9.285, 6.071, 19.207], [4.263, 10.315, 22.032], [0.419, 10.358, 19.86], [9.516, 6.476, 21.537], [4.639, 9.83, 16.596], [7.765, 10.316, 22.034], [6.015, 3.951, 21.736], [7.765, 1.183, 23.508], [2.514, 2.478, 23.132], [0.763, 10.315, 22.032], [9.517, 3.946, 21.732], [7.767, 5.062, 22.013], [0.767, 1.181, 23.508], [4.262, 8.867, 23.552], [0.829, 3.668, 17.724], [4.265, 1.181, 23.507], [0.638, 9.739, 17.306], [4.524, 5.526, 19.83], [9.313, 3.782, 18.371], [0.955, 9.067, 13.836], [6.015, 9.205, 21.744], [7.767, 3.625, 23.546], [6.014, 1.232, 21.549], [6.013, 7.723, 23.122], [0.761, 2.317, 19.207], [9.237, 1.924, 19.536], [7.598, 5.253, 19.974], [4.263, 5.062, 22.015], [2.512, 9.201, 21.741], [7.321, 2.582, 19.61], [9.514, 1.227, 21.551], [6.382, 9.547, 15.498], [7.762, 6.428, 23.486], [5.537, 8.111, 17.786], [1.579, 0.616, 18.27], [0.671, 5.224, 19.742], [1.579, 2.064, 16.752], [4.263, 3.624, 23.548], [7.93, 0.325, 16.177], [5.899, 7.988, 19.707], [6.064, 4.16, 19.258], [4.451, 5.661, 11.767], [3.308, 5.326, 14.295], [4.894, 9.798, 19.854], [4.231, 2.77, 16.738], [7.612, 5.124, 14.8], [2.854, 3.964, 15.302], [1.077, 7.733, 16.554], [2.625, 8.496, 14.035], [2.573, 4.574, 17.941], [7.179, 7.411, 16.071], [1.168, 2.74, 14.36], [7.939, 2.298, 15.819], [5.055, 5.714, 14.484], [4.325, 0.962, 15.352], [5.739, 3.285, 13.787], [9.372, 10.47, 14.772], [2.351, 6.775, 14.324], [4.908, 1.185, 13.203], [9.292, 6.128, 12.678], [7.837, 7.891, 19.525]]}, "run_times": ["melt and quench of 2 cells with the learned potential PET-MAD, 64 runs (164 atoms): 2,437 to 4,564 s each on 4 vCPUs (AMD EPYC, Intel Xeon).", "r²SCAN relaxation, 128 runs (164 atoms): 139 to 1,220 s each on 16 vCPUs (AMD EPYC, Intel Xeon).", "HSE06 single point, 4 runs (164 atoms): 522 to 1,167 s each on 16 vCPUs (AMD EPYC, Intel Xeon)."]}